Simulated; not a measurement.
{"formula": "Y3RhPt2Zn3", "space_group": "P-62m", "property": "plasma frequency and Fermi velocity", "method": {"name": "r²SCAN", "program": "The DFT code and BoltzTraP2 26.3.1", "known_error": "In our tests on 28 metals, its plasma frequencies missed the measured ones by 13% in the median and were mostly too high, most of all in the magnets Fe and FeSn, at 1.7 and 2.6 times the measured."}, "notes": ["BoltzTraP2 interpolated the bands from 629 irreducible k-points. The sums over the Fermi surface are at 300 K, without spin–orbit coupling. The plasma frequency is Drude's, unscreened. All electrons are taken to have one mean free path λ, which isn't calculated. Correlations that make electrons heavier are left out."], "structure": {"cell": {"a": 7.186, "c": 3.882}, "sites": [["Y", "3f", 0.4022, 0, 0], ["Rh", "1a", 0, 0, 0], ["Pt", "2d", "1/3", "2/3", 0.5], ["Zn", "3g", 0.7568, 0, 0.5]], "relaxed_in": "r²SCAN", "starting_structure": "a calculated one from the Open Quantum Materials Database"}, "values": {"plasma_frequency_eV": 3.56, "rms_fermi_velocity_1e5_m_per_s": 4.0, "resistivity_times_mean_free_path_1e-16_ohm_m2": 17.1, "lowest_plasma_frequency_eV": 3.24, "highest_plasma_frequency_eV": 4.13, "resistivity_times_mean_free_path_along_best_axis_1e-16_ohm_m2": 11.4, "resistivity_times_mean_free_path_along_worst_axis_1e-16_ohm_m2": 22.7}, "ground_state": {"method": "r²SCAN", "program": "dft", "energy_above_hull_meV_per_atom": 9, "magnetic_order": "none"}, "notes_on_the_results": {"notes": ["The plasma frequency is 3.24 eV in the ab plane and 4.13 along c, with a root mean square of 3.56. On their own k-mesh, these sums have 0.58 states per eV and atom at the Fermi level.", "The resistivity times λ is 22.7 × 10⁻¹⁶ Ω m² in the ab plane and 11.4 along c, with a harmonic mean of 17.1."]}, "run_times": {"this_property": ["r²SCAN single point with band energies, 2 runs (9 atoms, 360 k-points): 25 s (bands at 56 k-points) and 33 s (bands at 108 k-points) on 4 vCPUs (AMD EPYC).", "r²SCAN single point with band energies, 5 runs (9 atoms, 360 k-points): from 17 s (bands at 273 k-points) to 29 s (bands at 629 k-points) on 16 vCPUs (AMD EPYC), summing to 1.9 min.", "BoltzTraP2, band interpolation and Boltzmann transport, 4 runs (9 atoms, 6 bands): from 6 s (56 irreducible k-points) to 10 s (273 irreducible k-points) on 4 vCPUs (AMD EPYC), summing to 31 s.", "Together these used 37 vCPU-minutes."]}}